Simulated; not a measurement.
{"formula": "Y6CuS5", "space_group": "C2/m", "property": "Bader charges", "method": {"name": "r²SCAN, with Bader's analysis of the density", "program": "our DFT code", "known_error": "In our tests on over 100 crystals, our DFT code's and VASP's mean charges of an element differed by 0.01 e in the median, and by about 0.3 e at most, in perchlorates, where our DFT code's match a calculation with all the electrons."}, "notes": ["A Bader charge is not an oxidation state: in a salt it's usually smaller, and in an alloy it also counts how the atoms share the space.", "Our own script averages the atoms' charges, and gives any maximum of the density on a bond between two like atoms of a non-metal or metalloid to those atoms.", "Electrons between the atoms, as in an electride, count as an atom's unless the density has a maximum there."], "values": {"mean_charges_e": {"Y": 1.73, "Cu": -2.14, "S": -1.64}, "mean_basin_volumes_Å3": {"Y": 15.5, "Cu": 29.4, "S": 27.2}}, "structure": {"cell": {"a": 6.817, "b": 11.814, "c": 6.809, "beta": 109.49}, "sites": [["Y", "4i", 0.2463, 0, 0.7529], ["Y", "8j", 0.2457, 0.1646, 0.2456], ["Cu", "2a", 0, 0, 0], ["S", "2d", 0, 0.5, 0.5], ["S", "4g", 0, 0.3344, 0], ["S", "4h", 0, 0.1707, 0.5]], "relaxed_in": "r²SCAN", "starting_structure": "a calculated one from the Alexandria database"}, "ground_state": {"method": "r²SCAN", "program": "our DFT code", "energy_above_hull_meV_per_atom": 0, "magnetic_order": "none"}, "run_times": {"this_property": ["Our DFT code, r²SCAN single point with Bader charges (12 atoms, 360 k-points): 17 s on 16 vCPUs (AMD EPYC)."]}}